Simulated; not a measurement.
{"formula": "Cu2AgAu2Al2", "space_group": "C2/m", "property": "electric field gradients and quadrupole couplings", "method": {"name": "r²SCAN", "program": "dft", "known_error": "These runs use's own PAW data, which differ from the ground state's."}, "notes": ["The gradients are for atoms at rest. Vzz is the tensor's principal value of largest size. A coupling is the size of eQVzz/h, for the isotope's tabulated quadrupole moment Q (Stone, IAEA, INDC(NDS)-0833, 2021).", "Spin–orbit coupling is left out, which can move the gradients at and beside Au. In our tests it moved some heavy elements' by next to nothing, and Bi's in Bi₂Se₃ by over half."], "caution": "Some of these results are doubtful; see the notes after them.", "values": {"sites": {"Cu": {"Vzz_1e21_V_per_m2": -1.76, "asymmetry": 0.13, "isotope": "63Cu", "quadrupole_coupling_size_MHz": 9.36, "highest_NQR_line_MHz": 4.69}, "Ag": {"Vzz_1e21_V_per_m2": -5.38, "asymmetry": 0.14}, "Au": {"Vzz_1e21_V_per_m2": -6.62, "asymmetry": 0.93, "Vzz_axis": "along its bonds to Ag and Al", "isotope": "197Au", "quadrupole_coupling_size_MHz": 87.6, "highest_NQR_line_MHz": 49.6}, "Al": {"Vzz_1e21_V_per_m2": -0.41, "asymmetry": 0.21, "isotope": "27Al", "quadrupole_coupling_size_MHz": 1.47, "highest_NQR_line_MHz": 0.437}}}, "structure": {"cell": {"a": 9.079, "b": 3.068, "c": 7.472, "beta": 91.97}, "sites": [["Cu", "4i", 0.1418, 0, 0.4575], ["Ag", "2a", 0, 0, 0], ["Au", "4i", 0.2694, 0, 0.8157], ["Al", "4i", 0.4501, 0, 0.3045]], "relaxed_in": "r²SCAN", "starting_structure": "a calculated one from the Alexandria database"}, "ground_state": {"method": "r²SCAN", "program": "dft", "energy_above_hull_meV_per_atom": 56, "magnetic_order": "none"}, "notes_on_the_results": {"notes": ["By Löwdin's projections in the DFT code, Au's d orbitals hold 9.69 electrons, and dxy + dx²−y² − (dxz + dyz)/2 − dz² is +0.02, with z along the axis of Vzz. These counts move charge from anions to cations, so they compare only between sites with like neighbours, and to about 0.03 electron. A positive imbalance makes Vzz more positive, but uneven p orbitals, which aren't counted, often outweigh it.", "The gradient at Au is less sure than the known error says. Those of linear gold(I) were 11 to 38% too small, and those of square-planar gold(III) up to 1.9 mm/s off, most of all where the measured one is near zero.", "At Cu, Ag and Al, a coarser mesh of k-points may change the gradient by up to a quarter, or by 0.04 × 10²¹ V/m² where it is small.", "Where the asymmetry is near 1, Vzz's sign and axis say little."]}, "run_times": {"this_property": ["r²SCAN single point with electric field gradients (7 atoms, 3,888 k-points): 38 s on 16 vCPUs (Intel Xeon).", "r²SCAN single point with electric field gradients on a coarser k-mesh as a check (7 atoms, 1,764 k-points): 76 s on 4 vCPUs (Intel Xeon).", "r²SCAN single point (7 atoms, 864 k-points): 16 s on 16 vCPUs (AMD EPYC).", "Together these used 19 vCPU-minutes."]}}